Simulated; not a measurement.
{"property": "adsorption energy", "adsorbate": "Zr(NMe2)4", "adsorbate_name": "tetrakis(dimethylamido)zirconium", "adsorbate_formula": "C8H24N4Zr", "surface": "bare rutile TiO₂(110)", "series": ["Adsorption of compounds of Zr on bare rutile TiO₂(110), changing the ligands", "Adsorption of the compounds M(NMe2)4 on bare rutile TiO₂(110), changing the central atom M", "Adsorption of Zr(NMe2)4 on rutile TiO₂(110), changing how the surface is ended"], "definition": "The energy of the slab with one adsorbate, less those of the relaxed clean slab and the free adsorbate, so that a negative one means binding. It has no zero-point, thermal or spin–orbit term.", "method": "Plane-wave PAW DFT, with a dipole correction and Gaussian smearing of 0.01 eV, extrapolated to none. r²SCAN+rVV10 relaxed the slabs at a cutoff of 570 eV with a shifted 2×2 mesh. rev-vdW-DF2, RPBE-D3 and HSE06-D3 are self-consistent single points on those structures, at 510 eV. D3 is the dftd3 library's, with zero damping for RPBE and Becke–Johnson damping for HSE06. The free adsorbate is in a box, at Γ, relaxed from a conformer that the learned potential OrbMol chose. The DFT code's cutoffs are the middle of a smooth edge, and its single points have its search for lower electronic states. The slab's runs have no spin, and that with the adsorbate was tested for a magnetic state. This state may have a partly filled band, so it and the clean slab also had single points with a shifted 4×4 mesh. Those move its energy in r²SCAN+rVV10 only by 0.00 eV, and the first mesh's values are kept.", "slab": "The slab was cut from the bulk crystal, with 3 trilayers, of which the lowest is held. Its back has split water, which stands in for the crystal below. Its cell has 78 O, 12 H and 36 Ti, and one adsorbate on one side, which is 0.87 per nm².", "search": "The learned potential PET-MAD with D3 and another learned potential proposed poses from 240 starts and 48 further moves. DFT took a few steps in 13 trials, and went on to relax 4. The search was for the whole molecule, and didn't look for its reactions, whose products may lie much lower. Starts were put in contact, so a barrier may lie between the gas and a structure here.", "known_errors": "Against 25 measured energies of small molecules on bare MgO, TiO₂ and ZnO, r²SCAN+rVV10 passed our check. It missed them by 0.12 eV on average (20% of their mean), always binding too strongly, and changes between like cases by 0.08 eV (23%). The other methods' errors in the energies were 9% in rev-vdW-DF2, 17% in RPBE-D3, 24% in HSE06-D3 and 19% in ωB97M-V. None of those adsorbates had Zr, so this case counts as unchecked. In 76 adsorptions of molecules on silicon and, less often, its oxide and nitride, mostly weak ones, the mean differences from our values corrected to CCSD(T) were 8% (0.05 eV) for r²SCAN+rVV10, 10% for rev-vdW-DF2, 12% for ωB97M-V, 15% for RPBE-D3 and 17% for HSE06-D3. In 70 random cases, two searches that were at least as thorough as this one differed by over 0.05 eV in five (by up to 1.2 eV, or about 50%), and in a sixth only one of them found a minimum with the molecule whole. So a lower structure is missed in a few per cent or more. In 25 cases, 1.3 to 2 times the area moved the energy by 0.02 eV on average (1%), and 0.19 at most. In 27 cases on nine crystalline faces, a slab half as thick again moved it by 0.01 eV on average (1%) and 0.08 at most, but on rutile TiO₂(110) the thickness moved it by up to 0.3 eV (12%).", "notes": ["Binding on this face swings with the number of layers. On the bare slab, split water is bound about 0.1 eV (8%) more strongly than the mean for six and seven layers, and NH₃ within 2% of it. The slab's highest filled level lies in its lower half, about 0.3 eV inside the upper half's gap."], "doubts": ["Some of these results are doubtful; see the notes after them."], "adsorption_energy_eV": {"r²SCAN+rVV10": -2.86, "rev-vdW-DF2": -2.27, "RPBE-D3": -2.27, "HSE06-D3": -3.0}, "agreement": "The 4 functionals agree on the sign. They span 0.73 eV, or 26% of r²SCAN+rVV10's value.", "lower_product_from_another_start": {"about": "So in r²SCAN+rVV10 the whole adsorbate is at best metastable. The barrier to this wasn't calculated and may be high, and other products may lie lower.", "binding": "It is split into C6H18N3Zr (bonded to the surface's O and Ti) and C2H6N (bonded to the surface's Ti). Within the adsorbate 1 Zr–N bond opened. Within the slab 1 Ti–O bond opened.", "energy_from_the_same_zero_eV": {"r²SCAN+rVV10": -4.2, "rev-vdW-DF2": -3.55, "RPBE-D3": -3.53, "HSE06-D3": -4.54}}, "in_r²SCAN+rVV10": {"geometry": {"about": "A bond here is a distance within 0.4 Å of the sum of two covalent radii, or 0.3 Å with H.", "binding": "2 of its N are each bonded to 1 Ti of the surface; its Zr is bonded to 3 O of the surface.", "bonds_to_the_surface": {"adsorbate N (which had bonds to 2 C and 1 Zr) to surface Ti (which had bonds to 5 O)": {"ang": [2.09, 2.11], "bond_index_ICOBI": [0.65, 0.63]}, "adsorbate Zr (which had bonds to 4 N) to surface O (which had bonds to 2 Ti)": {"ang": [2.2, 2.24], "bond_index_ICOBI": [0.46, 0.43]}, "adsorbate Zr (which had bonds to 4 N) to surface O (which had bonds to 3 Ti)": {"ang": [2.62], "bond_index_ICOBI": [0.14]}}, "height_of_its_lowest_N_over_the_outermost_O_ang": 1.03, "its_most_changed_bonds_free_and_adsorbed_ang": {"Zr–N": [[2.059, 2.457], [2.058, 2.443], [2.058, 2.092], [2.058, 2.088]], "C–N": [[1.443, 1.48], [1.448, 1.48], [1.443, 1.47], [1.448, 1.469]], "C–H": [[1.101, 1.079], [1.101, 1.082], [1.092, 1.078], [1.097, 1.083]]}, "largest_move_in_the_slab_but_for_H_ang": {"Ti": 0.41}, "shortest_distance_to_its_periodic_images_ang": 3.77}, "parts_of_the_energy_eV": {"straining_the_slab": 3.01, "straining_the_adsorbate": 3.83, "between_its_periodic_images_without_the_slab": -0.05, "joining_the_two_in_those_shapes": -9.65}, "rVV10's_term_within_the_whole_eV": -1.23, "bader_charges_e": {"net_on_the_adsorbate's_atoms": 0.43, "at_its_closest_bonds_before_and_after": {"adsorbate N (which had bonds to 2 C and 1 Zr)": [-1.26, -1.22], "surface Ti (which had bonds to 5 O)": [2.33, 2.33], "surface O (which had bonds to 2 Ti)": [-1.04, -1.21], "adsorbate Zr (which had bonds to 4 N)": [2.36, 2.48]}}, "dipole_of_the_free_adsorbate_debye": 0.03, "shift_of_the_vacuum_level_on_adsorption_eV": -1.03, "structure": {"about": "In Å, from the slab's nearest atom, with z along the outward normal.", "cell_ang": [[10.972, 0.0, 0.0], [3.312, 10.46, 0.0], [0.0, 0.0, 34.0]], "adsorbate": ["Zr 0.02 -2.52 2.41", "C -3.11 -1.10 2.74", "N -2.38 -2.21 2.09", "C -3.03 -3.43 2.59", "H -3.00 -0.17 2.19", "H -4.18 -1.32 2.76", "H -2.76 -0.94 3.76", "H -4.06 -3.52 2.20", "H -3.14 -3.38 3.68", "H -2.50 -4.34 2.34", "C -0.52 0.79 2.81", "N 0.37 -0.12 2.06", "C 1.72 0.25 2.52", "H -0.14 1.81 2.75", "H -1.53 0.80 2.42", "H -0.55 0.48 3.86", "H 2.48 -0.46 2.24", "H 1.71 0.36 3.61", "H 2.01 1.24 2.13", "C -1.32 -2.11 5.44", "N -0.31 -2.03 4.41", "C 0.98 -1.82 5.04", "H -2.29 -2.38 5.05", "H -1.44 -1.15 5.98", "H -1.05 -2.86 6.20", "H 1.79 -1.77 4.31", "H 0.99 -0.87 5.61", "H 1.23 -2.63 5.74", "C 0.40 -5.08 3.82", "N 1.19 -4.08 3.16", "C 2.56 -4.48 3.02", "H -0.64 -4.75 3.94", "H 0.36 -6.02 3.24", "H 0.78 -5.32 4.83", "H 3.15 -3.70 2.53", "H 3.02 -4.67 4.01", "H 2.68 -5.41 2.44"], "nearest_atoms_of_the_slab": ["Ti 0.00 0.00 0.00", "Ti -2.41 -1.83 0.01", "O -4.38 0.94 1.02", "O 4.24 -0.88 1.03", "O 1.73 -2.50 1.02", "O -2.87 -6.09 1.04", "O -0.56 -4.18 1.01", "O -1.99 2.66 1.02", "O -1.95 0.10 0.04", "O 1.93 -0.09 -0.23", "O -0.48 -1.89 -0.09", "Ti 2.32 1.77 -0.44", "O -2.93 -3.66 -0.22", "Ti -1.69 -5.25 -0.04", "O 1.86 -5.10 -0.10", "Ti 3.08 -1.73 -0.06", "O 0.45 1.89 -0.03", "Ti -4.83 -3.45 -0.43", "O -4.35 -1.64 -0.01", "O 4.22 -3.38 -0.04", "Ti -3.13 1.74 -0.07", "Ti 0.75 -3.57 -0.37", "Ti 3.81 -5.24 -0.41", "O 3.32 -7.07 -0.08", "O -5.27 -5.33 -0.09", "O 4.24 1.63 -0.11", "Ti -0.77 3.50 -0.04", "O 2.84 3.63 -0.04"]}}, "orbital_levels_from_the_vacuum_eV": {"about": "A thin slab's edges differ from a thick crystal's, and may be those of either face. An empty level within 1.2 eV of the vacuum is left out.", "r²SCAN+rVV10": {"clean_slab_over_the_whole_zone": {"highest_filled": -7.53, "lowest_empty": -5.3}, "free_adsorbate": {"highest_filled": -4.71}, "clean_slab_on_the_mesh": {"highest_filled": -7.59, "lowest_empty": -5.22}, "with_the_adsorbate_on_the_mesh": {"highest_filled": -4.33, "lowest_empty": -4.16, "shares_of_those_on_the_adsorbate": [0.95, 0.0]}}, "HSE06": {"clean_slab_over_the_whole_zone": {"highest_filled": -8.26, "lowest_empty": -4.88}, "free_adsorbate": {"highest_filled": -5.35}, "clean_slab_on_the_mesh": {"highest_filled": -8.33, "lowest_empty": -4.82}, "with_the_adsorbate_on_the_mesh": {"highest_filled": -4.86, "lowest_empty": -3.89, "shares_of_those_on_the_adsorbate": [0.96, 0.0]}}}, "notes_on_the_results": {"doubts": ["It counts as whole, but has 2 Zr–N bonds stretched by over 18%, and so has gone part of the way to a reaction.", "With the adsorbate the slab has little or no gap in r²SCAN+rVV10, so the energy may depend more than usual on the cell, the mesh and the functional."]}, "runs_below": "They are those on the slab with its adsorbate, and any that ran out of memory. The references' had like inputs, and are left out with their warnings. The first steps were stopped after six on purpose, which the DFT code can call a failure.", "run_times": ["run in the DFT code that needed more memory: 66 s on 8 vCPUs (AMD EPYC).", "relaxations with a learned potential, and not DFT (163 atoms): 81 s on one shared H100.", "search for poses with the learned potential PET-MAD-S 1.6.0 and D3 (163 atoms): 3,281 s on 16 vCPUs (AMD EPYC).", "r²SCAN+rVV10 first steps from several poses in the DFT code, 4 runs (163 atoms): 1,487 to 2,401 s each on 8 vCPUs (AMD EPYC, Intel Xeon).", "r²SCAN+rVV10 relaxation, 4 runs (163 atoms): 356 to 4,231 s each on 8 vCPUs (AMD EPYC, Intel Xeon).", "r²SCAN+rVV10 single point, 3 runs (163 atoms): 550 to 1,819 s each on 16 vCPUs (Intel Xeon).", "rev-vdW-DF2 and RPBE single points, 2 runs (163 atoms): 279 to 326 s each on 8 vCPUs (AMD EPYC, Intel Xeon).", "HSE06 single point, 2 runs (163 atoms): 2,045 to 2,298 s each on 16 vCPUs (Intel Xeon).", "run in the DFT code that needed more memory: 3,471 s on 16 vCPUs (AMD EPYC).", "ωB97M-V single point (163 atoms): 7,058 s on 32 vCPUs (Intel Xeon)."]}